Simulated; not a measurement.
{"formula": "Rb4OBr2", "space_group": "I4/mmm", "property": "electronic permittivity and Born charges", "method": {"name": "HSE06 perturbation theory, with the ions held, on the structure from r²SCAN+rVV10", "program": "dft", "known_error": "In our tests of HSE06 on 19 crystals without moments, the electronic permittivity was typically 2% from the measured one, and at worst 35% too low."}, "notes": ["The indices and the reflectance, at normal incidence, hold well below the gap and above the vibrations, and the polarisability is by Clausius and Mossotti's relation. A single permittivity is a mean over directions, and the single index and the reflectance follow from the mean electronic permittivity. The principal indices are listed lowest first, and the birefringence is their spread.", "Tensors have x along a and y in the plane of a and b, and a Born tensor is that of the atom at its site's listed position, with a row for each direction of the field. An element's sites are numbered in the structure's order.", "The structure's stability wasn't tested in HSE06."], "caution": "Some of these results are doubtful; see the notes after them.", "values": {"electronic_permittivity": 2.5, "refractive_index": 1.58, "principal_refractive_indices": [1.573, 1.573, 1.597], "birefringence": 0.024, "reflectance_below_the_gap": 0.051, "electronic_polarisability_Å3_per_formula_unit": 19.7, "electronic_permittivity_tensor": [[2.47, 0, 0], [0, 2.47, 0], [0, 0, 2.55]], "born_charges_e": [{"site": "Rb1", "mean": 1.15, "tensor": [[1.1, 0, 0], [0, 1.45, 0], [0, 0, 0.89]]}, {"site": "Rb2", "mean": 1.2, "tensor": [[1.08, 0, 0], [0, 1.08, 0], [0, 0, 1.44]]}, {"site": "O", "mean": -2.32, "tensor": [[-2.34, 0, 0], [0, -2.34, 0], [0, 0, -2.26]]}, {"site": "Br", "mean": -1.19, "tensor": [[-1.18, 0, 0], [0, -1.18, 0], [0, 0, -1.2]]}]}, "structure": {"cell": {"a": 5.376, "c": 17.127}, "sites": [["Rb", "4c", 0, 0.5, 0], ["Rb", "4e", 0, 0, 0.1555], ["O", "2a", 0, 0, 0], ["Br", "4e", 0, 0, 0.3584]], "relaxed_in": "r²SCAN+rVV10", "starting_structure": "a measured one from the Crystallography Open Database"}, "ground_state": {"method": "r²SCAN+rVV10", "program": "dft", "energy_above_hull_meV_per_atom": 17, "magnetic_order": "none"}, "notes_on_the_results": {"notes": ["Where the gap without exact exchange is narrow or closed, as it is here, HSE06's electronic permittivity can be far off.", "The remaining notes are on the crystal's structure and ground state.", "At its size, the gap in r²SCAN+rVV10 is typically 20 to 40% too narrow, by our tests, and can be under half the real one."]}, "run_times": {"this_property": ["HSE06 single point (7 atoms, 32 k-points): 6 s on 16 vCPUs (AMD EPYC).", "HSE06 DFPT permittivity and Born charges with their ground state (7 atoms, 32 k-points): 5.2 min on 16 vCPUs (Intel Xeon).", "Together these used 84 vCPU-minutes."]}}